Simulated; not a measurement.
{"fragment": "BN(C(CH3)(NCH3))(CH3)", "formula": "BC4H9N2", "face": "Co(0001)", "about": "Part of a network of reactions for the thermal atomic layer deposition of Co on itself. The slab was cut from the crystal at rev-vdW-DF2's lattice (a = 2.478, c = 4.003 Å), and is 6.0 Å thick, with its lowest 50% of atoms held. It's a magnet in rev-vdW-DF2, with up to 1.7 μB on an atom, and the learned potentials that proposed its structures take no spin. In rev-vdW-DF2's tests of this slab with Cl, CO and an adatom, a finer k-mesh than the energies' moved an energy of adsorption by up to 0.02 eV (1.2%), a wider cell (where the site was the same) by 0.01 eV (0.7%), and more held layers by 0.02 eV (0.9%), where the percentages are of those energies' mean size. r²SCAN+rVV10 makes the clean slab a stronger magnet than rev-vdW-DF2 does (1.80 μB an atom against 1.67), and can stand apart on it: counted from CH₄ and H₂, it puts a C atom 0.67 eV higher, against at most 0.13 on the pure metals without spin.", "method": "Plane-wave PAW DFT. rev-vdW-DF2 made the structures and vibrations, from starts that learned potentials proposed, and r²SCAN+rVV10, optB88-vdW and RPBE are single points on those structures. optB88-vdW is close kin to rev-vdW-DF2, so their agreement shows little, and RPBE has no dispersion, so it binds large fragments too weakly. A star marks what is adsorbed. Each fragment is alone in its cell on a clean face, where a film that grows is crowded and rough. Energies are electronic, with no zero-point energy unless they say so. The slab is Co64, with its lowest 32 atoms held, in a cell of 0.85 nm² by 25 Å, with a dipole correction. Its k-mesh is 2×2 shifted for structures and 3×3 shifted for energies, which are extrapolated from a Gaussian smearing of 0.2 eV. Each energy had a search for lower electronic states. rev-vdW-DF2's also tested for a magnet, and the other methods have spin only where it found one. Free molecules and solids were relaxed in rev-vdW-DF2 too, in cells and meshes of their own, and each method has one cutoff for them and the slab. Atoms count as bonded within 1.22 times the sum of their covalent radii plus 0.1 Å, and hollows of different stacking aren't told apart. Wavenumbers are with the slab held still, so by the reduced mass the stretch of a bond to one of its atoms is too low, by up to about half where that atom is much the lighter.", "search": "The learned potential PET-MAD relaxed 112 starts, which were made by docking it at random sites. It then tried 96 changes to the lowest. Another learned potential relaxed 144 more starts. DFT relaxed 5 of the proposed structures.", "known_errors": ["Against 9 binding energies of H, O and small molecules on Ru, Rh and Ir, derived from measurements, the mean absolute error was 0.33 eV (29% of the mean size) in rev-vdW-DF2, 0.49 (43%) in r²SCAN+rVV10, 0.33 (29%) in optB88-vdW and 0.29 (25%) in RPBE. In rev-vdW-DF2, all of them were too strong. RPBE's error is mostly that of NH₃ and two alkanes, which it binds too weakly or not at all. In rev-vdW-DF2, 7 differences between them of over 0.2 eV (0.61 on average) were 25% off, and 100% had the right sign. So rev-vdW-DF2 missed our pass mark (0.2 eV and 25%, with differences under 50% off and 85% right in sign). Trends between faces are barely tested. No measured case had a halogen, a precursor or a large ligand, or was on Mo or a compound.", "A random 75 early fragments were searched again, about three times as hard and from another seed. In rev-vdW-DF2 that found a state over 0.1 eV lower (3% of a mean formation energy) in 6 of them, by at most 0.8 eV. The larger ones among them had had about 50 to 65 starts on PET-MAD, where later ones have 112."], "first_starts_that_became_something_else_on_PET-MAD": {"BN(C(CH2)(NCH3))(CH3)* + H*": 2}, "formation_energy_eV": {"reaction": "BH3(g) + 2 NH3(g) + 4 CH4(g) → BN(C(CH3)(NCH3))(CH3)* + 8 H2(g)", "rev-vdW-DF2": 1.54, "r²SCAN+rVV10": 2.13, "optB88-vdW": 1.53, "RPBE": 3.74, "range": "2.21 eV, 99% of their mean size (0.60 eV without RPBE)", "signs": "agree"}, "in_rev-vdW-DF2": {"bonded": "B to 3 Co; N to 1 Co", "bonds_to_the_slab_Å": {"B1–Co(s)": [1.92, 1.93, 2.12], "N12–Co(s)": [2.0]}, "own_bonds_Å": {"B1–N2": 1.45, "N2–C3": 1.46, "N2–C7": 1.36, "C7–C8": 1.5, "C7–N12": 1.32, "N12–C13": 1.46}, "bader_charge_e": -0.07, "bader_charges_e": {"B1": 0.62, "N2": -1.45, "C3": 0.34, "C7": 1.01, "C8": 0.02, "N12": -1.09, "C13": 0.31}, "work_function_eV": {"clean": 5.21, "with_it": 3.33}, "d_band_centre_of_the_bonded_atoms_when_clean_eV": -1.39, "moment_of_the_cell_μB": {"clean": 106.89, "with_it": 105.35}, "largest_move_of_a_slab_atom_Å": 0.42, "wavenumbers_cm-1": "46 58 72 82 121 141 167 179 210 238 300 311 377 403 414 549 572 585 782 949 1004 1017 1056 1070 1098 1105 1151 1267 1352 1363 1387 1407 1412 1423 1432 1444 1448 1460 1509 2868 2924 2926 2951 2955 2988 3000 3011 3068", "poses_and_their_eV_above_it_on_the_structures_mesh": [["B to 3 Co; N to 1 Co", 0.0], ["B to 3 Co; N to 1 Co; C to 1 Co; N to 2 Co", 0.32], ["B to 3 Co; N to 1 Co; C to 1 Co; N to 2 Co", 0.43], ["B to 3 Co; N to 1 Co; C to 1 Co; N to 2 Co", 0.44], ["B to 3 Co; C to 1 Co; N to 2 Co", 0.47]], "structure_Å": "B1 0.00 0.00 1.34; N2 0.00 0.07 2.78; C3 0.02 -1.12 3.62; H4 -0.86 -1.17 4.28; H5 -0.01 -1.99 2.95; H6 0.94 -1.18 4.22; C7 -0.02 1.34 3.27; C8 -0.01 1.59 4.75; H9 -0.96 2.04 5.07; H10 0.14 0.66 5.32; H11 0.78 2.30 5.02; N12 -0.05 2.32 2.38; C13 -0.09 3.68 2.92; H14 0.86 3.94 3.43; H15 -0.93 3.82 3.63; H16 -0.22 4.40 2.10; Co(s) 1.32 -0.22 -0.04; Co(s) -0.01 1.91 0.42; Co(s) -1.33 -0.23 -0.04"}, "run_times": ["a search for a fragment's poses with the learned potential PET-MAD (80 atoms): 891 s on 16 vCPUs (Intel Xeon).", "relaxations with a learned potential, and not DFT (80 atoms): 22 s on one shared H100.", "rev-vdW-DF2 relaxation of a slab, 6 runs (64 to 80 atoms): 82 to 1,054 s each on 16 vCPUs (AMD EPYC, Intel Xeon).", "rev-vdW-DF2 single point on a slab, with a search for lower electronic states, 3 runs (64 to 80 atoms): 125 to 431 s each on 16 vCPUs (AMD EPYC, Intel Xeon).", "r²SCAN+rVV10 single point on a slab, with a search for lower electronic states, 2 runs (64 to 80 atoms): 301 to 569 s each on 16 vCPUs (AMD EPYC, Intel Xeon).", "optB88-vdW single point on a slab, with a search for lower electronic states, 2 runs (64 to 80 atoms): 136 to 266 s each on 16 vCPUs (AMD EPYC).", "RPBE single point on a slab, with a search for lower electronic states, 2 runs (64 to 80 atoms): 103 to 200 s each on 16 vCPUs (AMD EPYC).", "rev-vdW-DF2 force constants of an adsorbate by finite differences in the DFT code, 3 runs (80 atoms): 1,100 to 2,594 s each on 16 vCPUs (AMD EPYC, Intel Xeon)."]}